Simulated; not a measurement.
{"formula": "SrGa2O4", "space_group": "Ama2", "property": "large polarons", "method": {"name": "r²SCAN, by Fröhlich's model and Feynman's solution of it, from the band masses, the Born charges and the vibrations at Γ", "program": "dft", "known_error": "In our tests on six simple semiconductors and halides, the electrons' coupling lay within 20% of the value that follows from measurements in five (listed by Devreese, arXiv:cond-mat/0004497) and was half of it in CuCl (whose measured phonon we took from memory), and holes, edges of d or f bands and compounds of Pb, Bi or Po weren't tested."}, "notes": ["Masses are in electron masses, at the polar phonons' energy from each band edge, and α is the Fröhlich coupling. The model leaves out short-range forces, which can trap a carrier whatever its α.", "The remaining notes are on the crystal's structure and ground state.", "The gap in r²SCAN is typically 20 to 30% too narrow, by our tests."], "caution": "Some of these results are doubtful; see the notes after them.", "values": {"electron_frohlich_coupling": null, "electron_polaron_binding_meV": null, "electron_polaron_mass_m_e": null, "hole_frohlich_coupling": null, "hole_polaron_binding_meV": null, "hole_polaron_mass_m_e": null, "mean_longitudinal_polar_phonon_meV": null}, "structure": {"cell": {"a": 8.59, "b": 8.982, "c": 5.317}, "sites": [["Sr", "4b", 0.25, 0.0053, 0], ["Ga", "8c", 0.0524, 0.1767, 0.4589], ["O", "4a", 0, 0, 0.3057], ["O", "4b", 0.25, 0.2195, 0.343], ["O", "8c", 0.0544, 0.1711, 0.8029]], "relaxed_in": "r²SCAN", "starting_structure": "a calculated one from the Open Quantum Materials Database"}, "ground_state": {"method": "r²SCAN", "program": "dft", "energy_above_hull_meV_per_atom": 28, "magnetic_order": "none"}, "notes_on_the_results": {"notes": ["A vibration at Γ is imaginary, at 49i cm⁻¹, so the crystal would distort. That vibration's kinetic energy is 58% O, 31% Ga and 11% Sr.", "ε∞ is 3.15. What follows is for the undistorted crystal, and leaves out any vibration that stays imaginary with the long wave's own field. By the others, 1/ε∞ − 1/ε₀, as a mean over directions, is 0.203. The longitudinal polar modes that screen most lie between 19 and 97 meV. One mean stands for them only roughly. Of all this, only ε∞ counts as a value.", "Electrons, at Γ: the conductivity mass is 0.38, and α uses ⟨√m⟩² = 0.38. Summed over the polar modes, α is 2.08, and with a mean phonon of 54 meV the length √(ħ/2mω) is 13.7 Å. The polaron is bound by 114 meV, and its mass is 0.56. None of these numbers for the electrons counts as a value, since the crystal would distort.", "Holes, at Γ: the conductivity mass is 1.4, and α uses ⟨√m⟩² = 1.6. Summed over the polar modes, α is 4.22, and with a mean phonon of 54 meV the length √(ħ/2mω) is 6.7 Å. The polaron is bound by 241 meV, and its mass is 5.4. With the band's anisotropy, the coupling is taken to add to the polaron's mass as α = 4.96 would in a round band. By direction and band, the masses run from about 0.82 to 4.2 or more, so one mass stands for them only roughly. None of these numbers for the holes counts as a value, since the crystal would distort.", "The remaining notes are on the crystal's structure and ground state.", "The crystal lies 28 meV per atom above another structure of this formula, one from the Materials Project in space group P2_1/c."]}, "run_times": {"this_property": ["r²SCAN DFPT Γ-point phonons, permittivity and Born charges with their ground state (14 atoms, 48 k-points, further k-points of its own for the field's response): 27 s on 16 vCPUs (AMD EPYC).", "r²SCAN single point with band energies (14 atoms, 48 k-points, bands at 56 k-points): 33 s on 4 vCPUs (Intel Xeon).", "Together these used 9.4 vCPU-minutes."]}}